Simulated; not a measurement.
{"formula": "LaYO3", "space_group": "Ibca", "property": "thermal expansion", "method": {"name": "the quasi-harmonic approximation to first order (Grüneisen's relation), by finite displacements in r²SCAN", "program": "The DFT code for the forces and stresses, with our own scripts for the phonons and their sums", "known_error": "In our test of r²SCAN on 31 insulators without moments, mostly simple and all bonded in three dimensions, the mean coefficient near 300 K was typically 9% from the measured one, and nine in ten were within 20%, while the seven whose axes were compared, all uniaxial, were typically 1 × 10⁻⁶/K off along an axis and 4 at worst, which a crystal that expands more may exceed."}, "notes": ["The phonons are frozen waves at 2 special wavevectors, in supercells of up to 80 atoms, with the crystal pulled and pushed by up to 0.8%.", "The modes and the stiffness are kept as at 0 K, so above 300 K a real crystal's coefficient usually rises further than these do.", "The full quasi-harmonic approximation, which lets the crystal soften as it swells and here, as a simplification, takes each frequency as a straight line in the strain, tends to overshoot in insulators.", "The middle third of the modes may mix unlike ones, so its mean frequency may be that of none of them.", "The listed modes are at the volume of 0 K, and their Grüneisen parameters are for pressure from all sides. A single mode's is less sure than a group's, above all at a low frequency.", "Left out are defects, melting and other changes of phase, and any anharmonicity beyond the modes' shift with strain.", "A mean coefficient is over the directions, and at one temperature unless a range is named. The bulk moduli are Reuss's bound. Those at 0 and 300 K are the static lattice's at those temperatures' volumes, so they have only the softening that comes from swelling. The modes are grouped by frequency, and their Grüneisen parameters are weighted by heat capacity. Those, the thermal pressures and any compliances are at the volume of 0 K with zero-point motion, and the mean coefficient is the thermal pressure over three times the modulus there.", "Wavevectors q are in the reciprocal axes of the conventional cell.", "The remaining notes are on the crystal's structure and ground state.", "The gap in r²SCAN is typically 20 to 30% too narrow, by our tests."], "caution": "The crystal's structure or ground state is in some doubt; see the notes after the results.", "values": {"mean_linear_expansion_at_300_K_1e-6_per_K": 7.2, "expansion_by_axis_at_300_K_1e-6_per_K": {"a": 7.0, "b": 8.8, "c": 5.7}, "thermal_pressure_by_axis_at_300_K_MPa_per_K": {"a": 2.8, "b": 3.0, "c": 2.7}, "compliances_at_0_K_per_TPa": {"S11": 8.96, "S22": 8.59, "S33": 8.59, "S12": -3.02, "S13": -3.18, "S23": -3.05}, "mean_linear_expansion_by_temperature_1e-6_per_K": {"100 K": 2.7, "200 K": 5.9, "300 K": 7.2, "400 K": 7.8, "500 K": 8.1, "700 K": 8.3, "1000 K": 8.5, "1300 K": 8.6}, "mean_linear_expansion_from_300_to_1000_K_1e-6_per_K": 8.2, "fully_quasi_harmonic_expansion_at_300_K_1e-6_per_K": 7.4, "mean_gruneisen_parameter_at_300_K": 1.35, "mean_frequency_by_third_of_the_modes_cm-1": {"lowest": 132, "middle": 273, "highest": 438}, "gruneisen_parameter_by_third_of_the_modes": {"lowest": 0.9, "middle": 1.7, "highest": 1.5}, "part_of_mean_expansion_by_third_of_the_modes_1e-6_per_K": {"lowest": 1.8, "middle": 3.2, "highest": 2.2}, "thermal_pressure_at_300_K_MPa_per_K": 2.8, "zero_point_swelling_percent_of_volume": 0.57, "volume_at_300_K_Å3_per_atom": 16.77, "density_at_300_K_g_per_cm3": 5.46, "static_bulk_modulus_GPa": 134, "bulk_modulus_at_0_K_GPa": 131, "bulk_modulus_at_300_K_GPa": 129, "heat_capacity_at_constant_pressure_at_300_K_J_per_K_mol_atoms": 21.2, "specific_heat_at_300_K_J_per_g_K": 0.385, "calculated_wavevectors": [{"at": "q = (0, 1/2, 1/2)", "percent_of_zone": 50.0, "modes_as_cm-1_and_gruneisen_parameter": [[55, -1.1], [55, -1.1], [69, 0.4], [69, 0.4], [74, -0.5], [74, -0.5], [87, -0.3], [87, -0.3], [94, 0.1], [94, 0.1], [104, 0.8], [104, 0.8], [113, 1.1], [113, 1.1], [115, 1.1], [115, 1.1], [119, 1.1], [119, 1.1], [128, 1.1], [128, 1.1], [136, 1.0], [136, 1.0], [140, 1.2], [140, 1.2], [145, 1.1], [145, 1.1], [150, 1.3], [150, 1.3], [157, 1.0], [157, 1.0], [163, 1.3], [163, 1.3], [190, 1.81], [190, 1.81], [191, 2.06], [191, 2.06], [197, 1.76], [197, 1.76], [207, 1.87], [207, 1.87], [212, 1.81], [212, 1.81], [216, 1.7], [216, 1.7], [223, 1.73], [223, 1.73], [227, 1.71], [227, 1.71], [233, 1.74], [233, 1.74], [243, 1.6], [243, 1.6], [250, 1.82], [250, 1.82], [261, 2.02], [261, 2.02], [264, 1.89], [264, 1.89], [272, 1.51], [272, 1.51], [274, 1.83], [274, 1.83], [279, 1.76], [279, 1.76], [288, 1.94], [288, 1.94], [298, 1.85], [298, 1.85], [302, 1.69], [302, 1.69], [309, 1.87], [309, 1.87], [317, 1.58], [317, 1.58], [325, 1.23], [325, 1.23], [330, 1.48], [330, 1.48], [337, 1.84], [337, 1.84], [339, 1.66], [339, 1.66], [347, 2.02], [347, 2.02], [351, 1.79], [351, 1.79], [355, 1.28], [355, 1.28], [359, 1.54], [359, 1.54], [362, 1.57], [362, 1.57], [389, 1.64], [389, 1.64], [391, 1.62], [391, 1.62], [401, 1.68], [401, 1.68], [412, 1.41], [412, 1.41], [415, 1.78], [415, 1.78], [422, 1.69], [422, 1.69], [487, 1.11], [487, 1.11], [504, 1.09], [504, 1.09], [512, 1.19], [512, 1.19], [519, 1.18], [519, 1.18], [534, 1.34], [534, 1.34], [544, 1.27], [544, 1.27], [548, 1.31], [548, 1.31], [572, 1.29], [572, 1.29]]}, {"at": "q = (1/2, 0, 1/2)", "percent_of_zone": 50.0, "modes_as_cm-1_and_gruneisen_parameter": [[55, -1.1], [55, -1.1], [70, 0.4], [70, 0.4], [77, -0.6], [77, -0.6], [86, -0.3], [86, -0.3], [92, 0.3], [92, 0.3], [99, 0.6], [99, 0.6], [113, 1.2], [113, 1.2], [117, 1.0], [117, 1.0], [127, 1.0], [127, 1.0], [129, 1.0], [129, 1.0], [133, 0.9], [133, 0.9], [140, 1.2], [140, 1.2], [146, 1.4], [146, 1.4], [150, 1.4], [150, 1.4], [155, 1.0], [155, 1.0], [164, 0.9], [164, 0.9], [186, 1.82], [186, 1.82], [189, 2.08], [189, 2.08], [198, 1.96], [198, 1.96], [205, 1.94], [205, 1.94], [212, 1.78], [212, 1.78], [218, 1.47], [218, 1.47], [222, 2.0], [222, 2.0], [229, 1.77], [229, 1.77], [230, 1.74], [230, 1.74], [243, 1.79], [243, 1.79], [249, 2.08], [249, 2.08], [255, 1.8], [255, 1.8], [264, 1.53], [264, 1.53], [271, 1.59], [271, 1.59], [281, 1.59], [281, 1.59], [289, 1.72], [289, 1.72], [290, 2.04], [290, 2.04], [299, 1.9], [299, 1.9], [306, 1.6], [306, 1.6], [310, 1.56], [310, 1.56], [316, 1.6], [316, 1.6], [323, 1.84], [323, 1.84], [327, 1.54], [327, 1.54], [329, 1.67], [329, 1.67], [341, 1.43], [341, 1.43], [344, 1.75], [344, 1.75], [348, 1.87], [348, 1.87], [356, 1.9], [356, 1.9], [358, 1.42], [358, 1.42], [365, 1.43], [365, 1.43], [387, 1.52], [387, 1.52], [392, 1.72], [392, 1.72], [402, 1.49], [402, 1.49], [409, 1.63], [409, 1.63], [418, 1.71], [418, 1.71], [422, 1.71], [422, 1.71], [489, 1.07], [489, 1.07], [504, 1.05], [504, 1.05], [510, 1.25], [510, 1.25], [525, 1.23], [525, 1.23], [529, 1.26], [529, 1.26], [542, 1.3], [542, 1.3], [556, 1.29], [556, 1.29], [565, 1.31], [565, 1.31]]}]}, "measured": ["Measured on LaYO3 (Pnma): linear thermal expansion coefficient 11.1 10⁻⁶/K (doped with 10 mol% Sr, dry air, dilatometry).", "Measured on LaYO3 (Pnma): linear thermal expansion coefficient 11.4 10⁻⁶/K (doped with 10 mol% Sr, moist air, dilatometry)."], "structure": {"cell": {"a": 10.971, "b": 10.992, "c": 11.023}, "sites": [["La", "8a", 0, 0, 0], ["La", "8d", 0.25, 0.2236, 0], ["Y", "8c", 0.2182, 0, 0.25], ["Y", "8e", 0, 0.25, 0.2779], ["O", "16f", 0.098, 0.142, 0.1342], ["O", "16f", 0.1308, 0.1037, 0.8497], ["O", "16f", 0.1404, 0.1262, 0.3907]], "relaxed_in": "r²SCAN", "starting_structure": "an ordered model of a disordered alloy, made by putting other elements into a structure from the Materials Project or the Crystallography Open Database and relaxing it with the learned potential PET-OMat"}, "ground_state": {"method": "r²SCAN", "program": "dft", "energy_above_hull_meV_per_atom": 32, "magnetic_order": "none"}, "notes_on_the_results": {"notes": ["As a check, a set that samples the zone more coarsely (one special wavevector, in a supercell of 80 atoms) gives a mean coefficient of 7.1 × 10⁻⁶/K and a mean Grüneisen parameter of 1.33. Along an axis the two sets' coefficients differ by up to 0.2 × 10⁻⁶/K. Both sets were chosen by the learned potentials PET-MAD and PET-OMat, which give 7.9 and 8.3 × 10⁻⁶/K for the mean coefficient, on structures that the potentials relaxed and DFT didn't.", "In the coarser set of wavevectors, the Grüneisen parameters of the groups of modes differ by up to 0.11, and their mean frequencies by up to 1%.", "Modes with a negative Grüneisen parameter cancel 3% of what the rest adds to the mean coefficient. In the coarser set that share is 4%.", "In DFT the crystal has no imaginary mode at the wavevectors that were calculated for these numbers, near the volume that zero-point motion gives it. It is stable throughout the zone in the learned potentials PET-MAD and PET-OMat, on structures that the potentials relaxed and DFT didn't.", "A separate calculation of its harmonic spectrum, by frozen waves, found no imaginary mode at its own wavevectors.", "The remaining notes are on the crystal's structure and ground state.", "Another structure of this formula, one from the Materials Project in space group Pnma, lies 16 meV per atom below the crystal."]}, "run_times": {"this_property": ["The learned potential PET-MAD, relaxation, and quasi-harmonic phonons in supercells (40-atom unit cell): 7.0 min on 16 vCPUs (AMD EPYC).", "The learned potential PET-OMat, relaxation, and quasi-harmonic phonons in supercells (40-atom unit cell): 4.5 min on 16 vCPUs (AMD EPYC).", "r²SCAN single point, 508 runs: from 11 s (40 atoms, 32 k-points) to 86 s (80 atoms, 12 k-points) on 16 vCPUs, summing to 6.3 h.", "Together these used 103 vCPU-hours."]}}